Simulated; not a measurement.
{"material": "amorphous SiO₂/largely crystalline HfO₂ with an oxide layer of 50% Ag and 50% Sr, at 10.9×10¹⁴ cations/cm²", "family": "thinner and thicker dipole layers between amorphous silica and largely crystalline hafnia", "design": {"dopant": "Ag", "codopant": "Sr", "share": 50, "cations": 12}, "added_cations_1e14_per_cm2": {"Ag": 5.44, "Sr": 5.44}, "method": "Learned potentials made this structure. NEP89 quenched the two films, and PET-MAD relaxed them, and then, with every mass set to 25 u, melted the middle of the stack at 5000 K, held it at 3200 K for 4.5 ps, cooled it to 1400 K in 9 ps and then to 100 K, and relaxed it. r²SCAN at 500 eV (PAW, Γ point, dipole correction) then relaxed it for up to 12 steps, towards 0.12 eV/Å. Atoms tagged 0 stayed where the potentials put them, and those tagged 2 moved as one body. The undoped stacks' and crystalline oxides' values were calculated beforehand in the DFT code, with the same PAW files. A threshold shift is the vacuum step of a blank, which is the same stack with a layer of HfO₂, less this stack's. The blank's layer has as many cations as this one. What HSE06 adds to the blank is taken from a blank with eight. No cell was tested for whether bonds still join the silica to the hafnia.", "check_against_measurements": "At this dose the method failed its check. With La, Al and Y, mean shifts from the blank were 0.37 V off, where predicting no shift gives 0.29, though the three came out in the measured order. From the stack with no layer, which wasn't the check's zero, they were 0.20 V off. The measured values were interpolated or scaled from other doses, and the other elements and quantities are unchecked at this one. No measured shift was compared for Ag. Measured with Sr alone, in other stacks: the most negative of five caps of unknown dose (Kirsch et al., Applied Physics Letters, 2008), whose shifts were 0.25 to 0.6 V in size (Sivasubramani et al., VLSI Symposium 2007).", "limits": "There is no silicon channel, gate metal or fixed charge, and the layer was put at the interface by hand. The potentials have no explicit long-range electrostatics. PET-MAD's energies favour large dipoles more than r²SCAN's do, so it probably exaggerates differences between layers. The slab's free faces can set its gap. The melt's height is fixed by an assumed volume for each oxide, which the added thickness mostly repeats.", "note": "This is one small glass. Its step scatters from glass to glass by 0.6 to 1.2 V, depending on the layer, so only the mean of many is a prediction. A state's shares are as the DFT code divides it among the atoms, and another division would give other shares.", "zero_of_the_shifts": "The blank only adds HfO₂ to HfO₂, which should shift nothing, yet its vacuum step lies 0.41 ± 0.05 V from that of the stack with no layer, for an unknown cause. So the zero of these shifts is unsure by about that much, and those from the blank were mostly more negative than the measured ones.", "threshold_shift_of_all_cells_V": {"mean": -1.502, "standard_error": 0.084, "cells": 121, "mean_from_the_stack_with_no_layer": -1.075}, "r2SCAN": {"vacuum_step_hafnia_less_silica_eV": 0.989, "slab_gap_eV": 1.863, "highest_filled_state_shares": {"Si": 0.01, "O": 0.52, "Hf": 0.01, "Sr": 0.01, "Ag": 0.45}, "lowest_empty_state_shares": {"Si": 0.08, "O": 0.5, "Hf": 0.0, "Sr": 0.05, "Ag": 0.37}, "threshold_shift_V": -3.571, "largest_force_left_eV_per_angstrom": 0.135, "dopants": {"Ag": {"effective_coordination_number": 2.82, "oxygen_bond_angstrom": 2.203, "share_of_its_oxygens_on_Si": 0.69, "share_of_its_oxygens_on_Hf": 0.31}, "Sr": {"effective_coordination_number": 5.03, "oxygen_bond_angstrom": 2.491, "share_of_its_oxygens_on_Si": 0.36, "share_of_its_oxygens_on_Hf": 0.59}}, "Si_O_Si_bridges": 44, "oxygens_on_one_Si": 8, "O_O_bonds": 0}, "structure_from_the_learned_potentials": {"cell_angstrom": [10.5, 10.5, 30.0], "elements": "Si O O O O O Si O O O O O Si Si O Si O O O Si O O O Si O Si Si Si O O Si Si O Si Si Si O O O Si Si O Si O O Si O O O O O Si O Si O O O O Si O Si O Si O O O O O O O O O O O O O O O Hf Hf O O O O O Hf Hf Hf Hf O O O O O O O Hf O Hf Hf O Hf O Hf Hf O O O O O Hf O O O O O O Hf O O O Hf O O Hf Hf O Hf O O Hf O Hf Hf O Hf O O O O O O Hf Hf Sr Ag O Sr Sr O O Ag O O Sr Sr O O Ag Ag Ag Ag Sr O O", "tags": "110111110011111110000100100001110110001000001000001010101010001011100111111222121221212111212211212222212221112112122112121111122212212211122211111111111111111111111", "positions_angstrom": [[9.581, 2.416, 11.693], [7.062, 9.415, 12.924], [5.498, 1.942, 7.805], [5.04, 8.313, 11.917], [7.943, 2.129, 11.798], [3.573, 7.827, 9.871], [2.506, 6.717, 9.431], [1.278, 9.951, 11.728], [8.62, 5.064, 6.705], [3.021, 6.167, 8.011], [2.766, 1.656, 12.207], [7.17, 4.575, 11.568], [5.072, 7.788, 10.441], [6.705, 3.197, 12.308], [7.93, 7.134, 11.76], [0.196, 4.735, 13.113], [5.741, 6.327, 10.375], [2.45, 4.68, 5.802], [6.457, 4.384, 8.034], [3.416, 8.642, 6.266], [3.221, 0.674, 7.445], [8.118, 5.885, 9.357], [1.993, 8.897, 7.062], [6.089, 3.212, 6.982], [0.664, 6.234, 12.479], [8.752, 9.887, 7.327], [2.376, 6.126, 6.496], [6.188, 8.374, 7.817], [5.011, 3.895, 5.979], [3.91, 1.445, 9.888], [5.414, 9.487, 12.956], [4.198, 1.583, 11.492], [9.232, 0.253, 6.027], [7.279, 5.963, 10.788], [2.221, 5.62, 12.193], [0.744, 7.982, 7.588], [3.233, 3.182, 7.797], [9.786, 8.64, 7.499], [1.069, 7.52, 9.136], [7.53, 5.58, 7.821], [8.826, 3.444, 6.606], [0.48, 1.343, 7.645], [0.002, 1.269, 6.085], [3.533, 9.895, 5.235], [2.283, 5.59, 10.541], [3.462, 3.5, 6.198], [7.404, 2.807, 6.135], [4.726, 8.61, 7.199], [8.807, 0.345, 8.646], [3.287, 2.171, 5.291], [9.403, 8.449, 13.526], [3.953, 1.818, 8.346], [0.033, 1.616, 12.708], [2.821, 0.724, 5.838], [1.642, 0.419, 14.229], [9.991, 2.781, 5.678], [5.255, 2.811, 11.635], [9.069, 2.975, 8.148], [7.896, 8.013, 13.276], [6.768, 6.92, 7.399], [9.789, 1.638, 8.705], [0.836, 6.633, 6.658], [1.449, 0.722, 12.637], [7.237, 9.408, 7.153], [5.068, 0.34, 12.077], [10.114, 1.918, 10.233], [3.426, 6.385, 12.82], [3.229, 7.18, 5.585], [1.272, 0.677, 5.324], [4.233, 0.137, 18.666], [10.049, 4.752, 14.542], [6.056, 8.69, 9.424], [3.88, 5.412, 21.123], [2.447, 3.667, 19.772], [3.994, 1.794, 21.053], [10.129, 5.363, 24.715], [2.072, 5.369, 24.755], [7.64, 3.621, 22.947], [5.931, 3.541, 16.806], [0.924, 0.113, 24.335], [7.298, 2.05, 17.598], [10.166, 3.613, 22.758], [2.073, 8.862, 24.755], [1.795, 7.366, 16.393], [4.873, 5.375, 24.696], [4.816, 10.461, 20.605], [3.504, 8.868, 23.22], [5.909, 0.537, 17.65], [4.583, 7.213, 20.493], [3.593, 8.947, 21.118], [4.875, 1.874, 24.698], [1.416, 3.531, 16.941], [10.166, 7.115, 22.759], [4.915, 7.12, 22.738], [3.548, 7.445, 18.791], [6.864, 9.313, 17.545], [8.757, 5.371, 23.243], [6.585, 0.615, 19.699], [8.756, 1.871, 23.242], [0.924, 7.116, 24.337], [7.642, 7.123, 22.947], [6.165, 0.123, 24.33], [4.874, 8.872, 24.694], [7.753, 9.073, 19.437], [0.925, 3.614, 24.337], [2.386, 0.115, 22.937], [4.914, 3.618, 22.742], [6.05, 8.709, 20.429], [1.272, 9.949, 17.485], [8.438, 7.217, 19.02], [6.166, 3.622, 24.33], [1.057, 1.548, 20.369], [8.941, 8.858, 21.121], [7.314, 5.372, 24.759], [5.172, 1.719, 16.2], [2.388, 3.618, 22.94], [10.129, 8.871, 24.714], [1.763, 8.225, 18.262], [4.709, 3.413, 18.358], [2.075, 1.864, 24.754], [9.089, 0.159, 19.121], [6.166, 7.122, 24.327], [8.719, 5.605, 21.101], [4.906, 5.102, 16.183], [7.61, 5.263, 19.467], [4.442, 3.626, 20.377], [7.485, 4.854, 17.415], [3.505, 1.867, 23.223], [7.316, 1.874, 24.765], [7.638, 0.124, 22.948], [0.582, 3.594, 20.675], [7.313, 8.874, 24.76], [3.504, 5.37, 23.222], [10.396, 0.011, 20.67], [2.385, 7.118, 22.935], [8.756, 8.873, 23.241], [0.854, 8.779, 20.151], [5.86, 6.108, 19.397], [9.509, 3.674, 19.271], [4.913, 0.121, 22.741], [10.133, 1.864, 24.711], [10.164, 0.111, 22.755], [10.216, 6.995, 20.5], [8.105, 2.11, 19.504], [2.271, 1.615, 18.238], [7.786, 5.101, 14.412], [9.037, 1.74, 21.206], [6.231, 7.083, 16.727], [2.911, 5.192, 17.678], [4.73, 9.335, 14.366], [6.581, 3.313, 13.886], [7.155, 0.145, 10.65], [7.159, 7.223, 14.451], [1.765, 4.197, 12.9], [10.072, 4.96, 16.986], [0.427, 9.167, 15.35], [0.533, 6.65, 18.623], [6.722, 3.506, 20.109], [4.814, 5.229, 14.017], [3.637, 0.808, 15.081], [3.28, 7.686, 14.863], [1.35, 2.333, 15.294], [10.365, 8.208, 11.342], [0.89, 5.489, 20.992], [9.789, 3.994, 11.964]]}, "structure_after_r2SCAN": {"cell_angstrom": [10.5, 10.5, 30.0], "elements": "Si O O O O O Si O O O O O Si Si O Si O O O Si O O O Si O Si Si Si O O Si Si O Si Si Si O O O Si Si O Si O O Si O O O O O Si O Si O O O O Si O Si O Si O O O O O O O O O O O O O O O Hf Hf O O O O O Hf Hf Hf Hf O O O O O O O Hf O Hf Hf O Hf O Hf Hf O O O O O Hf O O O O O O Hf O O O Hf O O Hf Hf O Hf O O Hf O Hf Hf O Hf O O O O O O Hf Hf Sr Ag O Sr Sr O O Ag O O Sr Sr O O Ag Ag Ag Ag Sr O O", "tags": "110111110011111110000100100001110110001000001000001010101010001011100111111222121221212111212211212222212221112112122112121111122212212211122211111111111111111111111", "positions_angstrom": [[9.716, 2.446, 11.69], [7.315, 9.412, 12.743], [5.498, 1.942, 7.805], [5.145, 8.34, 11.924], [8.1, 2.187, 11.903], [3.609, 7.757, 9.922], [2.514, 6.71, 9.42], [1.364, 10.057, 11.533], [8.62, 5.064, 6.705], [3.021, 6.167, 8.011], [2.997, 1.538, 12.307], [7.308, 4.615, 11.658], [5.123, 7.732, 10.478], [6.886, 3.252, 12.454], [8.146, 7.146, 11.657], [0.463, 4.613, 13.006], [5.866, 6.311, 10.394], [2.45, 4.68, 5.802], [6.457, 4.384, 8.034], [3.416, 8.642, 6.266], [3.221, 0.674, 7.445], [8.175, 5.83, 9.326], [1.993, 8.897, 7.062], [6.089, 3.212, 6.982], [0.96, 6.153, 12.548], [8.752, 9.887, 7.327], [2.376, 6.126, 6.496], [6.188, 8.374, 7.817], [5.011, 3.895, 5.979], [4.0, 1.591, 9.92], [5.676, 9.536, 12.853], [4.391, 1.606, 11.521], [9.232, 0.253, 6.027], [7.406, 5.953, 10.792], [2.435, 5.483, 12.036], [0.744, 7.982, 7.588], [3.233, 3.182, 7.797], [9.786, 8.64, 7.499], [1.095, 7.544, 9.131], [7.53, 5.58, 7.821], [8.826, 3.444, 6.606], [0.48, 1.343, 7.645], [0.002, 1.269, 6.085], [3.533, 9.895, 5.235], [2.219, 5.496, 10.4], [3.462, 3.5, 6.198], [7.404, 2.807, 6.135], [4.726, 8.61, 7.199], [8.807, 0.345, 8.646], [3.287, 2.171, 5.291], [9.549, 8.365, 13.581], [3.953, 1.818, 8.346], [0.232, 1.688, 12.67], [2.821, 0.724, 5.838], [1.676, 0.246, 14.161], [9.991, 2.781, 5.678], [5.414, 2.835, 11.833], [9.069, 2.975, 8.148], [8.058, 7.974, 13.193], [6.768, 6.92, 7.399], [9.789, 1.638, 8.705], [0.836, 6.633, 6.658], [1.58, 0.69, 12.6], [7.237, 9.408, 7.153], [5.34, 0.337, 11.897], [10.142, 1.882, 10.219], [3.77, 6.202, 12.362], [3.229, 7.18, 5.585], [1.272, 0.677, 5.324], [4.844, -0.12, 18.229], [10.335, 4.455, 14.426], [6.05, 8.65, 9.414], [4.488, 5.262, 20.661], [3.048, 3.515, 19.437], [4.629, 1.617, 20.574], [10.727, 5.201, 24.264], [2.67, 5.207, 24.303], [8.238, 3.459, 22.495], [6.463, 3.383, 16.252], [1.522, -0.048, 23.884], [7.831, 1.896, 17.088], [10.765, 3.451, 22.306], [2.671, 8.701, 24.303], [1.997, 7.516, 16.102], [5.472, 5.213, 24.245], [5.468, 10.293, 20.161], [4.103, 8.706, 22.768], [6.475, 0.364, 17.171], [5.216, 7.053, 20.094], [4.215, 8.782, 20.649], [5.473, 1.712, 24.246], [1.861, 3.481, 16.725], [10.764, 6.953, 22.307], [5.513, 6.958, 22.286], [4.272, 7.318, 18.278], [7.533, 9.183, 17.045], [9.355, 5.209, 22.791], [7.2, 0.435, 19.202], [9.355, 1.709, 22.79], [1.523, 6.954, 23.885], [8.24, 6.961, 22.495], [6.763, -0.039, 23.878], [5.472, 8.71, 24.242], [8.388, 8.899, 18.97], [1.524, 3.453, 23.885], [2.984, -0.047, 22.485], [5.512, 3.456, 22.29], [6.688, 8.53, 19.955], [1.836, 9.958, 17.436], [9.112, 7.047, 18.507], [6.765, 3.46, 23.878], [1.657, 1.412, 20.018], [9.529, 8.717, 20.653], [7.912, 5.211, 24.308], [5.582, 1.546, 15.81], [2.987, 3.456, 22.488], [10.728, 8.709, 24.262], [2.432, 8.182, 18.023], [5.283, 3.23, 17.947], [2.674, 1.702, 24.303], [9.71, -0.015, 18.598], [6.765, 6.961, 23.875], [9.293, 5.472, 20.656], [5.332, 4.992, 15.913], [8.223, 5.057, 19.028], [5.104, 3.462, 19.959], [7.993, 4.709, 16.957], [4.104, 1.706, 22.771], [7.915, 1.712, 24.313], [8.236, -0.038, 22.496], [1.171, 3.448, 20.266], [7.912, 8.712, 24.309], [4.103, 5.208, 22.77], [10.996, -0.124, 20.209], [2.984, 6.956, 22.484], [9.354, 8.712, 22.789], [1.487, 8.612, 19.871], [6.492, 5.934, 19.019], [10.048, 3.555, 18.848], [5.511, -0.041, 22.29], [10.732, 1.703, 24.259], [10.763, -0.051, 22.304], [10.837, 6.838, 20.134], [8.706, 1.933, 18.996], [2.997, 1.545, 17.962], [8.298, 5.31, 14.447], [9.585, 1.536, 20.72], [6.475, 6.978, 16.656], [3.434, 5.02, 17.501], [5.142, 9.487, 14.325], [6.92, 3.376, 14.035], [7.507, 0.111, 10.69], [7.163, 7.17, 14.224], [2.002, 4.051, 12.702], [10.629, 5.074, 16.737], [0.331, 9.338, 15.652], [1.31, 6.515, 18.353], [7.333, 3.314, 19.664], [4.623, 5.676, 14.141], [3.773, 0.863, 14.911], [3.549, 8.302, 15.021], [1.427, 2.155, 15.259], [10.633, 8.156, 11.488], [1.475, 5.317, 20.654], [10.001, 4.029, 11.812]]}, "run_times": ["melt and quench of 2 cells with the learned potential PET-MAD, 64 runs (165 atoms): 2,866 to 7,043 s each on 4 vCPUs (AMD EPYC, Intel Xeon).", "r²SCAN relaxation, 124 runs (165 atoms): 115 to 1,288 s each on 16 vCPUs (AMD EPYC, Intel Xeon).", "HSE06 single point, 4 runs (165 atoms): 513 to 999 s each on 16 vCPUs (AMD EPYC, Intel Xeon)."]}